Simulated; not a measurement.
{"formula": "Fr2KTmCl6", "space_group": "Fm-3m", "property": "refractive index and optical absorption", "method": {"name": "r²SCAN+rVV10 by independent particles, moved to HSE06's gap, without excitons, local fields, phonons or spin–orbit coupling", "program": "our DFT code", "known_error": "We have no test with 4f electrons held in the core, and in our tests on 54 other crystals with direct gaps over 1.2 eV, it missed the refractive index measured below the gap by 3% on average."}, "notes": ["The 4f electrons of Tm are held in the core, so every transition from or to them is missing, and the real crystal can absorb light below these onsets.", "The onsets rest on HSE06's gap, which is too narrow in such halides, and leave out excitons, which lower a real edge and so take back part of that error. In our tests on five, that gap lay from 1.5 eV under the measured edge of absorption to 0.3 above it.", "The remaining notes are on the crystal's structure and ground state.", "Nearly all the compounds of Fr from which the hull is built are copies of like elements' compounds, so a missing competing phase is likelier than usual.", "Tm is calculated as trivalent, with its 4f electrons held in the core, so their moment and levels are left out. Its PAW file is pslibrary's, regenerated with an added f projector that was set by agreement with VASP.", "Tm's empty 4f level may really lie below the conduction band, and narrow the gap.", "The gap in r²SCAN+rVV10 is usually too narrow, unless a real 4f level lies inside it.", "The ground state's values with spin–orbit coupling are our DFT code's without it, plus the changes that VASP finds in r²SCAN, since our DFT code can't add it with our PAW files that hold 4f electrons in the core."], "values": {"refractive_index_at_long_wavelengths": 1.67, "electronic_permittivity": 2.78, "refractive_index_at_589_nm": 1.69, "abbe_number": 46, "onset_of_direct_absorption_at_1_per_μm_eV": 6.63, "onset_above_band_gap_eV": 0.2, "onset_of_direct_absorption_at_10_per_μm_eV": 6.95, "direct_absorption_at_589_nm_per_μm": 0, "efficiency_of_an_ideal_solar_cell_0.5_μm_thick_by_direct_absorption_percent": 0.0}, "structure": {"cell": {"a": 11.03}, "sites": [["Fr", "8c", 0.25, 0.25, 0.25], ["K", "4a", 0, 0, 0], ["Tm", "4b", 0.5, 0.5, 0.5], ["Cl", "24e", 0.2665, 0, 0]], "relaxed_in": "r²SCAN+rVV10", "starting_structure": "a guess, made by putting other elements into another crystal's structure, with its cell estimated from like compounds, by learned potentials and a fit to DFT's volumes"}, "ground_state": {"method": "r²SCAN+rVV10", "program": "our DFT code", "energy_above_hull_meV_per_atom": 0, "magnetic_order_without_4f_moments": "none"}, "notes_on_the_results": {"notes": ["Every transition is moved up by 0.70 eV, which makes the least direct gap 6.43 eV, as in HSE06. That is also its band gap.", "The transition across r²SCAN+rVV10's least direct gap, at Γ, is forbidden or nearly so: its Kane energy 2|p|²/m is under 0.01 eV. The first transition at that point whose mean Kane energy is 1 eV or more lies 0.18 eV higher.", "Up to 13 eV, the mean ε₂, smoothed by 0.1 eV, has 5 peaks, of which the lowest in energy and the most prominent are 4.5 at 7.4 eV, 3.1 at 9.1 eV, 4.4 at 9.9 eV and 4.5 at 10.8 eV."]}, "run_times": {"this_property": ["Our DFT code, HSE06 single point with band energies (10 atoms, 16 k-points, bands at 2 k-points): 99 s on 16 vCPUs (Intel Xeon).", "Our DFT code, r²SCAN+rVV10 single point with independent-particle optics, 2 runs (10 atoms, 4×4×4 k-mesh): 40 s (1 k-point for the optics, 41 empty bands) and 4.2 min (68 empty bands, k·p interpolation between the k-points) on 4 vCPUs (Intel Xeon).", "Together these used 46 vCPU-minutes."]}}